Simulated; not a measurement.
{"molecule": "Ni(MeCp)H", "what": "How hydrido(methylcyclopentadienyl)nickel ionises, takes up an electron and breaks into ions, in the gas", "formula": "C6H8Ni", "ligands": {"MeCp": "methylcyclopentadienyl"}, "about": "Each species is calculated as one molecule in vacuum, in its lowest form found. Molecules are chosen to fill series, and some have never been made.", "series": ["The ions of M(MeCp)H, in the gas", "The ions of NiHX, in the gas", "The ions of Ni(MeCp)X, in the gas", "The ions of Ni(MeCp)₂₋ₙHₙ, in the gas", "Ions by the loss of MeCp from M(MeCp)H, in the gas", "Ions by the loss of X from NiHX, in the gas", "Ions by the loss of MeCp from Ni(MeCp)X, in the gas", "Ions by the loss of H from M(MeCp)H, in the gas", "Ions by the loss of H from NiHX, in the gas", "Ions by the loss of X from Ni(MeCp)X, in the gas"], "method": {"program": "PySCF 2.15.1, with density fitting. Our own code converges most of its orbitals, by direct minimisation, moves the atoms, and does some of its sums in a faster order.", "structures": "Relaxed in ωB97X-D3(BJ) and def2-TZVP (def2-SVP on C and H past 12 atoms), with core potentials beyond Kr, and with diffuse s and p functions for an anion. Differences of its forces gave the harmonic vibrations. Hirshfeld's charges and spins rest on spherical, spin-restricted Hartree–Fock atoms in their ground configurations, with fractional fillings.", "search": "A neutral's shapes, conformers and spins were searched with the learned potential OrbMol-v2, and then with DFT. Each ion was relaxed in its likely spins, first in def2-SVP, from the neutral's structure, from forms that the potential proposed and, with up to 8 atoms, from stretched and bent ones. It's the lowest form that any start reached, even if its bonds changed. Other isomers weren't searched for, and may lie lower.", "energies": "Differences of single points on those structures, with all electrons and scalar relativity (X2C), in x2c-TZVPPall with diffuse s, p and d functions (on H, x2c-TZVPall with a diffuse s). Each electronic state is the lowest found in ωB97X-D3(BJ), and the other methods start from it. Open shells are unrestricted, and so is a singlet where that was found to lower it. The main method is ωB97M-V, whose VV10 term is added after convergence, and B2GP-PLYP is a double hybrid. Each species has the spin that is lowest in ωB97M-V, unless all three other functionals put another lower. PBE0, and r²SCAN more so, tend to spread a hole or an extra electron too widely, which makes such ions too stable. An anion counts only if it holds its electron, in ωB97M-V and at its own structure, since the energy of one that doesn't depends on the basis.", "CCSD(T)": "On BHandHLYP's determinant of the same state, in x2c-QZVPPall with diffuse s to f functions (on H, x2c-TZVPPall with diffuse s and p). The empty orbitals are cut to the natural ones with fillings over about 10⁻⁴, and MP2 adds the rest. The valence is correlated, with the outer core of groups 1 to 12 and the filled d shell of groups 13 and 14. It isn't extrapolated to a complete basis.", "shared_terms": "Every method's value includes the same spin–orbit shift, from two-component X2C with Boettger's screening, in a split-valence basis, with 30% exact and 70% non-collinear Slater exchange, whose spin part is scaled where a transition metal's spin would otherwise change. In tests that scaling itself lowered a state by up to 0.14 eV (2% of an ionisation energy), and which states had it isn't recorded. The shift can also miss much of a degenerate level's lowering, which matters most in small radicals of heavy metals. Adiabatic values and thresholds are for 0 K, with the same unscaled zero-point energies. Vertical ones have none. An affinity is positive where the anion lies below the neutral.", "neutrals_whose_search_was_refined_in_PBE0-D3(BJ)_in_dft": ["Ni(MeCp)H", "MeCp", "Ni(MeCp)"]}, "checks_against_measurements": ["On 24 measured vertical ionisation energies of transition metals' compounds (d⁰ and d¹⁰ halides and oxides, metallocenes and two carbonyls), ωB97M-V is off by a mean of 0.22 eV (2.3%), which passes the limit of 5% that was set beforehand, as do its trends. It had no case like this one, so this counts as unchecked.", "On 23 measured adiabatic ionisation energies of transition metals' compounds (small oxides, carbonyls, Cp compounds and three monofluorides), ωB97M-V is off by a mean of 0.22 eV (2.9%), which passes the limit of 5% that was set beforehand, as do its trends. It had no case like this one, so this counts as unchecked.", "On 36 measured adiabatic electron affinities of transition metals' compounds (mostly oxides and carbonyls, with only two halides), ωB97M-V is off by a mean of 0.20 eV (9.8%), which passes the limit of 12% that was set beforehand, as do its trends. It had no case like this one, so this counts as unchecked.", "On 14 measured vertical detachment energies (two thirds of them of metal halides' closed-shell anions), ωB97M-V is off by a mean of 0.13 eV (2.7%), but that is too few to judge. It gave no value for 1 more. Its mean signed error is -2.0%, and its largest is 0.22 eV. Its differences between related molecules are 17% off, and 5 of the 5 that are clearly not zero have the right sign. The other methods' mean errors are PBE0-D3(BJ) 11.1% on 14, r²SCAN-D4 15.0% on 14, B2GP-PLYP-D3(BJ) 5.4% on 14, CCSD(T) 1.2% on 14.", "On 16 measured thresholds of dissociative ionisation (of halomethanes, three hydrides and three carbonyls), ωB97M-V is off by a mean of 0.25 eV (2.1%), which passes the limit of 3% that was set beforehand, as do its trends. It had no case like this one, so this counts as unchecked.", "Vertical affinities and the other thresholds have no check of their own."], "check_of_the_search": "120 of these molecules, of up to 25 atoms, were drawn at random and calculated again from other starts, with twice the search. Of 63 main-group ones, 59 kept their ionisation energies and adiabatic affinity within 0.05 eV (about 0.5% of an ionisation energy), and in 1 a value changed by over 0.2 eV or only one search found the ion. Of 57 with a transition metal, 54 kept their ionisation energies and adiabatic affinity within 0.05 eV (about 0.5% of an ionisation energy), and in none a value changed by over 0.2 eV or only one search found the ion.", "check_in_a_second_code": "Psi4 1.11 repeated ωB97M-V's single points for 56 small molecules drawn at random, from its own first guess and with no search for the electronic state. Of 99 adiabatic ionisation energies and affinities, 88 agree within 0.02 eV (about 0.2% of an ionisation energy, or 1% of an affinity), and 9 differ by over 0.1 eV. In 8 of those Psi4's total energies are the higher, as they would be if it stopped in a higher state. The median difference is 0.3 meV. ", "doubts": ["Some of these results are doubtful; see the notes after them."], "ionisation": {"vertical_ionisation_energy": {"eV": {"ωB97M-V": 8.12, "PBE0-D3(BJ)": 8.03, "r²SCAN-D4": 7.78, "B2GP-PLYP-D3(BJ)": 8.29, "CCSD(T)": 8.11}, "agreement": "They agree on its sign, and span 0.51 eV (6% of ωB97M-V's).", "of_which_eV": {"spin–orbit": 0.0}}, "adiabatic_ionisation_energy": {"eV": {"ωB97M-V": 7.67, "PBE0-D3(BJ)": 7.61, "r²SCAN-D4": 7.37, "B2GP-PLYP-D3(BJ)": 7.86, "CCSD(T)": 7.53}, "agreement": "They agree on its sign, and span 0.49 eV (6% of ωB97M-V's).", "of_which_eV": {"zero-point": 0.03, "spin–orbit": 0.0}}, "the_ion's_relaxation_from_the_neutral's_structure_in_ωB97M-V_eV": -0.48, "the_orbital_that_is_emptied_in_ωB97M-V": {"percent_on": {"C 2p": 70, "Ni 3d": 12, "H 1s": 8, "Ni 4s": 8}, "rms_radius_Å": 2.0, "without_that_electron_it_is_a": "doublet"}}, "attachment": {"vertical_electron_affinity": {"eV": {"ωB97M-V": 1.0, "PBE0-D3(BJ)": 0.88, "r²SCAN-D4": 0.96, "B2GP-PLYP-D3(BJ)": 1.64, "CCSD(T)": 1.19}, "agreement": "They agree on its sign, and span 0.76 eV (76% of ωB97M-V's).", "of_which_eV": {"spin–orbit": 0.03}}, "adiabatic_electron_affinity": {"eV": {"ωB97M-V": 1.22, "PBE0-D3(BJ)": 1.09, "r²SCAN-D4": 1.02, "B2GP-PLYP-D3(BJ)": 1.83, "CCSD(T)": 1.24}, "agreement": "They agree on its sign, and span 0.81 eV (66% of ωB97M-V's).", "of_which_eV": {"zero-point": 0.09, "spin–orbit": 0.01}}, "anion's_vertical_detachment_energy": {"eV": {"ωB97M-V": 1.53, "PBE0-D3(BJ)": 1.4, "r²SCAN-D4": 1.38, "B2GP-PLYP-D3(BJ)": 2.12, "CCSD(T)": 1.69}, "agreement": "They agree on its sign, and span 0.74 eV (48% of ωB97M-V's).", "of_which_eV": {"spin–orbit": 0.0}}, "the_ion's_relaxation_from_the_neutral's_structure_in_ωB97M-V_eV": -0.14, "the_extra_electron's_orbital_in_the_relaxed_anion_in_ωB97M-V": {"percent_on": {"Ni 3d": 73, "C 2p": 12, "Ni 4s": 11}, "rms_radius_Å": 1.4, "without_that_electron_it_is_a": "triplet"}}, "breaking": {"a_threshold_is": "The least energy that an electron has to bring, for two parts at rest in their lowest forms. An ion can appear later than that, since no barrier or rate of breaking is calculated, and attachment happens only at the molecule's resonances, which aren't calculated either. A negative threshold means that the step gives out energy. To break a bond into neutrals or an ion pair, an electron usually has to excite the molecule first, which can take several eV more than the energy given. Only the breaks that are listed were calculated, and another, such as one within a ligand or the loss of H2 or HX, may need less.", "breaks": [{"parts": [{"species": "NiH", "name": "nickel monohydride", "spins": {"NiH": "doublet", "NiH⁺": "triplet", "NiH⁻": "triplet"}, "in_ωB97M-V_eV": {"adiabatic ionisation energy": 8.58, "adiabatic electron affinity": 0.34}}, {"species": "MeCp", "name": "methylcyclopentadienyl radical", "spins": {"MeCp": "doublet", "MeCp⁺": "triplet", "MeCp⁻": "singlet"}, "in_ωB97M-V_eV": {"adiabatic ionisation energy": 8.0, "adiabatic electron affinity": 1.6}}], "thresholds": [{"bond dissociation energy at 0 K": "Ni(MeCp)H → NiH + MeCp", "eV": {"ωB97M-V": 2.65, "PBE0-D3(BJ)": 2.74, "r²SCAN-D4": 3.02, "B2GP-PLYP-D3(BJ)": 3.07, "CCSD(T)": 3.11}, "agreement": "They agree on its sign, and span 0.46 eV (17% of ωB97M-V's).", "of_which_eV": {"zero-point": -0.16, "spin–orbit": -0.01}}, {"dissociative ionisation": "e⁻ + Ni(MeCp)H → NiH⁺ + MeCp + 2 e⁻", "eV": {"ωB97M-V": 11.23, "PBE0-D3(BJ)": 11.24, "r²SCAN-D4": 11.56, "B2GP-PLYP-D3(BJ)": 11.21, "CCSD(T)": 11.7}, "agreement": "They agree on its sign, and span 0.49 eV (4% of ωB97M-V's).", "of_which_eV": {"zero-point": -0.16, "spin–orbit": -0.01}, "dissociation_energy_of_Ni(MeCp)H⁺_into_these_in_ωB97M-V_eV": 3.56}, {"dissociative ionisation": "e⁻ + Ni(MeCp)H → NiH + MeCp⁺ + 2 e⁻", "eV": {"ωB97M-V": 10.65, "PBE0-D3(BJ)": 10.65, "r²SCAN-D4": 10.87, "B2GP-PLYP-D3(BJ)": 10.95, "CCSD(T)": 11.2}, "agreement": "They agree on its sign, and span 0.55 eV (5% of ωB97M-V's).", "of_which_eV": {"zero-point": -0.13, "spin–orbit": -0.01}, "dissociation_energy_of_Ni(MeCp)H⁺_into_these_in_ωB97M-V_eV": 2.98}, {"dissociative attachment": "e⁻ + Ni(MeCp)H → NiH⁻ + MeCp", "eV": {"ωB97M-V": 2.3, "PBE0-D3(BJ)": 2.27, "r²SCAN-D4": 2.42, "B2GP-PLYP-D3(BJ)": 2.69, "CCSD(T)": 2.68}, "agreement": "They agree on its sign, and span 0.42 eV (18% of ωB97M-V's).", "of_which_eV": {"zero-point": -0.18, "spin–orbit": -0.02}, "dissociation_energy_of_Ni(MeCp)H⁻_into_these_in_ωB97M-V_eV": 3.52}, {"dissociative attachment": "e⁻ + Ni(MeCp)H → NiH + MeCp⁻", "eV": {"ωB97M-V": 1.04, "PBE0-D3(BJ)": 1.2, "r²SCAN-D4": 1.52, "B2GP-PLYP-D3(BJ)": 1.42, "CCSD(T)": 1.46}, "agreement": "They agree on its sign, and span 0.48 eV (46% of ωB97M-V's).", "of_which_eV": {"zero-point": -0.18, "spin–orbit": -0.01}, "dissociation_energy_of_Ni(MeCp)H⁻_into_these_in_ωB97M-V_eV": 2.26}, {"ion pair": "e⁻ + Ni(MeCp)H → NiH⁺ + MeCp⁻ + e⁻", "eV": {"ωB97M-V": 9.63, "PBE0-D3(BJ)": 9.69, "r²SCAN-D4": 10.06, "B2GP-PLYP-D3(BJ)": 9.56, "CCSD(T)": 10.05}, "agreement": "They agree on its sign, and span 0.50 eV (5% of ωB97M-V's).", "of_which_eV": {"zero-point": -0.17, "spin–orbit": -0.01}}]}, {"parts": [{"species": "Ni(MeCp)", "name": "(methylcyclopentadienyl)nickel", "spins": {"Ni(MeCp)": "doublet", "Ni(MeCp)⁺": "triplet", "Ni(MeCp)⁻": "triplet"}, "in_ωB97M-V_eV": {"adiabatic ionisation energy": 6.71, "adiabatic electron affinity": 0.61}}, {"species": "H", "name": "hydrogen atom", "spins": {"H": "doublet", "H⁺": "singlet", "H⁻": "singlet"}, "in_ωB97M-V_eV": {"adiabatic ionisation energy": 13.45, "adiabatic electron affinity": 0.76}}], "thresholds": [{"bond dissociation energy at 0 K": "Ni(MeCp)H → Ni(MeCp) + H", "eV": {"ωB97M-V": 2.82, "PBE0-D3(BJ)": 2.88, "r²SCAN-D4": 3.21, "B2GP-PLYP-D3(BJ)": 2.25, "CCSD(T)": 2.83}, "agreement": "They agree on its sign, and span 0.96 eV (34% of ωB97M-V's).", "of_which_eV": {"zero-point": -0.2, "spin–orbit": -0.03}}, {"dissociative ionisation": "e⁻ + Ni(MeCp)H → Ni(MeCp)⁺ + H + 2 e⁻", "eV": {"ωB97M-V": 9.53, "PBE0-D3(BJ)": 9.41, "r²SCAN-D4": 9.57, "B2GP-PLYP-D3(BJ)": 9.45, "CCSD(T)": 9.55}, "agreement": "They agree on its sign, and span 0.16 eV (2% of ωB97M-V's).", "of_which_eV": {"zero-point": -0.14, "spin–orbit": 0.0}, "dissociation_energy_of_Ni(MeCp)H⁺_into_these_in_ωB97M-V_eV": 1.86}, {"dissociative ionisation": "e⁻ + Ni(MeCp)H → Ni(MeCp) + H⁺ + 2 e⁻", "eV": {"ωB97M-V": 16.27, "PBE0-D3(BJ)": 16.51, "r²SCAN-D4": 16.81, "B2GP-PLYP-D3(BJ)": 15.83, "CCSD(T)": 16.43}, "agreement": "They agree on its sign, and span 0.98 eV (6% of ωB97M-V's).", "of_which_eV": {"zero-point": -0.2, "spin–orbit": -0.03}, "dissociation_energy_of_Ni(MeCp)H⁺_into_these_in_ωB97M-V_eV": 8.61}, {"dissociative attachment": "e⁻ + Ni(MeCp)H → Ni(MeCp)⁻ + H", "eV": {"ωB97M-V": 2.21, "PBE0-D3(BJ)": 2.12, "r²SCAN-D4": 2.3, "B2GP-PLYP-D3(BJ)": 1.54, "CCSD(T)": 2.09}, "agreement": "They agree on its sign, and span 0.76 eV (34% of ωB97M-V's).", "of_which_eV": {"zero-point": -0.26, "spin–orbit": -0.04}, "dissociation_energy_of_Ni(MeCp)H⁻_into_these_in_ωB97M-V_eV": 3.42}, {"dissociative attachment": "e⁻ + Ni(MeCp)H → Ni(MeCp) + H⁻", "eV": {"ωB97M-V": 2.06, "PBE0-D3(BJ)": 2.29, "r²SCAN-D4": 2.53, "B2GP-PLYP-D3(BJ)": 1.75, "CCSD(T)": 2.1}, "agreement": "They agree on its sign, and span 0.78 eV (38% of ωB97M-V's).", "of_which_eV": {"zero-point": -0.2, "spin–orbit": -0.03}, "dissociation_energy_of_Ni(MeCp)H⁻_into_these_in_ωB97M-V_eV": 3.27}, {"ion pair": "e⁻ + Ni(MeCp)H → Ni(MeCp)⁺ + H⁻ + e⁻", "eV": {"ωB97M-V": 8.77, "PBE0-D3(BJ)": 8.83, "r²SCAN-D4": 8.89, "B2GP-PLYP-D3(BJ)": 8.94, "CCSD(T)": 8.83}, "agreement": "They agree on its sign, and span 0.17 eV (2% of ωB97M-V's).", "of_which_eV": {"zero-point": -0.14, "spin–orbit": 0.0}}]}], "notes": ["In ωB97M-V the lowest dissociative ionisation here is e⁻ + Ni(MeCp)H → Ni(MeCp)⁺ + H + 2 e⁻, at 9.53 eV. It's the lowest in the other methods too.", "In ωB97M-V the lowest dissociative attachment here is e⁻ + Ni(MeCp)H → NiH + MeCp⁻, at 1.04 eV. It's the lowest in the other methods too."]}, "structures": [{"species": "Ni(MeCp)H", "spin": "triplet", "⟨S²⟩_in_ωB97M-V": 2.01, "spins_relaxed": ["singlet", "triplet"], "electronic_energies_of_other_low_spins_over_this_one_eV": {"singlet": {"ωB97M-V": 0.41, "PBE0-D3(BJ)": 0.4, "r²SCAN-D4": 0.31, "B2GP-PLYP-D3(BJ)": 0.42, "note": "This is a mixture of spins (⟨S²⟩ is 0.84 in ωB97M-V), so the pure singlet's gap may differ much. It's probably about twice as large."}}, "in_ωB97X-D3(BJ)": {"parts": [{"part": "Ni", "count": 1, "Hirshfeld_charge_e": 0.2, "Hirshfeld_spin": 1.62}, {"part": "MeCp", "count": 1, "distances_Å": {"Ni–C": [2.164, 2.164, 2.17, 2.17, 2.198]}, "Hirshfeld_charge_e": -0.03, "Hirshfeld_spin": 0.33}, {"part": "H", "count": 1, "distances_Å": {"Ni–H": 1.54}, "Hirshfeld_charge_e": -0.17, "Hirshfeld_spin": 0.05}], "angles_degrees": {"H–Ni–MeCp": [145]}, "zero_point_energy_eV": 3.21, "atoms_Å": "Ni 0.000 0.000 0.000; C -1.064 -0.751 1.735; C 0.097 -0.063 2.195; C 1.227 -0.653 2.986; C -0.009 1.286 1.747; C -1.241 1.436 1.040; C -1.894 0.175 1.032; H -1.275 -1.809 1.893; H 2.173 -0.139 2.765; H 1.034 -0.559 4.068; H 1.355 -1.720 2.755; H 0.733 2.068 1.915; H -1.607 2.351 0.575; H -2.850 -0.050 0.560; H 1.251 -0.643 -0.626"}}, {"species": "Ni(MeCp)H⁺", "spin": "doublet", "⟨S²⟩_in_ωB97M-V": 0.79, "spins_relaxed": ["doublet", "quartet"], "starts_relaxed": {"by the learned potential": 44, "by DFT": 6}, "in_ωB97X-D3(BJ)": {"parts": [{"part": "Ni", "count": 1, "Hirshfeld_charge_e": 0.43, "Hirshfeld_spin": 0.86}, {"part": "MeCp", "count": 1, "distances_Å": {"Ni–C": [2.023, 2.032, 2.119, 2.16, 2.173]}, "Hirshfeld_charge_e": 0.58, "Hirshfeld_spin": 0.16}, {"part": "H", "count": 1, "distances_Å": {"Ni–H": 1.462}, "Hirshfeld_charge_e": -0.01, "Hirshfeld_spin": -0.02}], "angles_degrees": {"H–Ni–MeCp": [118]}, "zero_point_energy_eV": 3.241, "atoms_Å": "Ni 0.000 0.000 0.000; C -1.001 -0.842 1.556; C 0.194 -0.099 2.012; C 1.312 -0.646 2.833; C -0.044 1.281 1.688; C -1.306 1.383 1.049; C -1.910 0.088 1.006; H -1.151 -1.915 1.676; H 2.242 -0.085 2.671; H 1.033 -0.541 3.895; H 1.484 -1.711 2.628; H 0.657 2.096 1.871; H -1.748 2.302 0.658; H -2.874 -0.153 0.553; H 0.991 -1.075 0.012"}}, {"species": "Ni(MeCp)H⁻", "spin": "doublet", "⟨S²⟩_in_ωB97M-V": 0.76, "spins_relaxed": ["doublet", "quartet"], "starts_relaxed": {"by the learned potential": 24, "by DFT": 3}, "in_ωB97X-D3(BJ)": {"parts": [{"part": "Ni", "count": 1, "Hirshfeld_charge_e": -0.16, "Hirshfeld_spin": 0.96}, {"part": "MeCp", "count": 1, "distances_Å": {"Ni–C": [2.137, 2.251, 2.312, 2.534, 2.568]}, "Hirshfeld_charge_e": -0.59, "Hirshfeld_spin": 0.04}, {"part": "H", "count": 1, "distances_Å": {"Ni–H": 1.581}, "Hirshfeld_charge_e": -0.25, "Hirshfeld_spin": 0.0}], "angles_degrees": {"H–Ni–MeCp": [157]}, "zero_point_energy_eV": 3.116, "atoms_Å": "Ni 0.000 0.000 0.000; C -0.862 -0.491 2.021; C 0.252 0.256 2.509; C 1.365 -0.284 3.368; C 0.129 1.576 2.024; C -1.048 1.659 1.222; C -1.691 0.385 1.249; H -1.076 -1.537 2.256; H 2.238 0.390 3.350; H 1.059 -0.400 4.425; H 1.704 -1.271 3.012; H 0.858 2.377 2.176; H -1.420 2.554 0.719; H -2.657 0.138 0.803; H 1.049 -0.330 -1.135"}}], "notes_on_the_results": {"doubts": ["ωB97M-V is 0.55 eV from CCSD(T) for e⁻ + Ni(MeCp)H → NiH + MeCp⁺ + 2 e⁻ (and over 0.35 eV for 5 more thresholds), so the main value is unsure.", "The double hybrid lies 0.64 eV outside the other functionals' range for the vertical electron affinity (and over 0.6 eV for the adiabatic electron affinity). Either side may be wrong, as where one determinant describes a species badly.", "In the reference determinant of CCSD(T), Ni(MeCp)H⁺ is a mixture of spins (⟨S²⟩ is 1.13, against 0.75 for a pure doublet), which makes CCSD(T) and B2GP-PLYP-D3(BJ) less sure.", "In the reference determinant of B2GP-PLYP-D3(BJ), NiH is a mixture of spins (⟨S²⟩ is 1.41, against 0.75 for a pure doublet), which makes B2GP-PLYP-D3(BJ) less sure.", "The methods disagree on the spin of NiH⁻: the singlet is lower in B2GP-PLYP-D3(BJ), by up to 0.58 eV. The relaxed NiH⁻ is taken as the triplet in every method.", "The methods disagree on the spin of MeCp⁺: the singlet is lower in ωB97M-V, by up to 0.04 eV. The relaxed MeCp⁺ is taken as the triplet in every method.", "The methods disagree on the spin of Ni(MeCp)⁺: the singlet is lower in B2GP-PLYP-D3(BJ), by up to 0.11 eV. The relaxed Ni(MeCp)⁺ is taken as the triplet in every method.", "The singlet of Ni(MeCp)⁻ lies too close to its triplet to be sure of its spin.", "In ωB97M-V, Ni(MeCp)H⁺ at the neutral's structure is a mixture of spins (⟨S²⟩ is 1.13, against 0.75 for a pure doublet), and no energy is corrected for that."]}, "run_times": ["ωB97X-D3(BJ) relaxations of a neutral species, with its vibrations, and its single points in four functionals and with spin–orbit coupling, and its ions at that structure, its Hartree–Fock orbitals and its dipole in small fields, in PySCF, 2 runs (14 to 15 atoms): 1,601 to 1,787 s each on 8 vCPUs (AMD EPYC).", "CCSD(T) in a quadruple-zeta basis, in PySCF, 12 runs (14 to 15 atoms): 3,182 to 8,168 s each on 32 vCPUs (AMD EPYC, Intel Xeon).", "search over the ions' shapes, conformers and spins, with the learned potential OrbMol-v2, 3 runs (13 to 15 atoms): 54 to 146 s each on 4 vCPUs (AMD EPYC).", "ωB97X-D3(BJ) relaxations of a cation, with its vibrations, and its single points in four functionals and with spin–orbit coupling, in PySCF, 2 runs (14 to 15 atoms): 911 to 1,284 s each on 8 vCPUs (AMD EPYC, Intel Xeon).", "ωB97X-D3(BJ) relaxations of an anion, with its vibrations, and its single points in four functionals and with spin–orbit coupling, in PySCF, 2 runs (14 to 15 atoms): 1,410 to 1,949 s each on 8 vCPUs (AMD EPYC).", "search over shapes, conformers and spins, with the learned potential OrbMol-v2 (2 atoms): 8 s on 4 vCPUs (Intel Xeon).", "ωB97X-D3(BJ) relaxations of a neutral species, with its vibrations, and its single points in four functionals and with spin–orbit coupling, and its ions at that structure, its Hartree–Fock orbitals and its dipole in small fields, in PySCF, 3 runs (1 to 13 atoms): 6 to 669 s each on 4 vCPUs (AMD EPYC).", "CCSD(T) in a quadruple-zeta basis, in PySCF, 6 runs (1 to 2 atoms): 4 to 55 s each on 4 vCPUs (AMD EPYC, Intel Xeon).", "ωB97X-D3(BJ) relaxations of a cation, with its vibrations, and its single points in four functionals and with spin–orbit coupling, in PySCF, 3 runs (1 to 13 atoms): 4 to 481 s each on 4 vCPUs (AMD EPYC, Intel Xeon).", "ωB97X-D3(BJ) relaxations of an anion, with its vibrations, and its single points in four functionals and with spin–orbit coupling, in PySCF, 3 runs (1 to 13 atoms): 4 to 534 s each on 4 vCPUs (AMD EPYC).", "CCSD(T) in a quadruple-zeta basis, in PySCF, 6 runs (13 atoms): 183 to 767 s each on 8 vCPUs (AMD EPYC)."]}